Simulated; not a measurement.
{"formula": "BaMgF4", "space_group": "Cmc2_1", "property": "point defect", "of": {"defect": "interstitial F"}, "method": {"name": "HSE06 supercell at one k-point, with the atoms held where r²SCAN left them after a search in PBEsol, and corrected for its size", "program": "VASP 6.6.1, with our DFT code for the band gap and the permittivities, and pydefect 0.10.1 for the correction", "known_error": "This sort of defect wasn't checked systematically, but donors' levels deeper than 0.1 eV were 0.3 eV from measured ones on average, and anion vacancies' 0.5 eV."}, "notes": ["Charges from +3 to −1 were calculated, in a supercell of 48 atoms whose images lie 9.5 Å apart. There, at one mean-value k-point, away from Γ, VASP relaxed 15 defect structures with PBEsol, and then, with r²SCAN, the best at each charge that the defect held. A relaxation stops, often at its first step in the second functional, once it is predicted to gain under 4 meV more in the first or 8 meV in the second, and that gain is counted. One that runs out of steps may have up to 50 meV left. The size correction (after Kumagai and Oba) uses a static permittivity of 8.0 to 15.4 by axis.", "Each charge's spin was chosen at a k-point that splits degenerate levels, and in PBEsol unless another came close there, so a higher one may be the true one. Only its likeliest places were calculated, so a lower one may have been missed. Only the nearest neighbours are listed, so longer bonds may be left out.", "The remaining notes are on the crystal's structure and ground state.", "The gap of a halide in r²SCAN is typically 25 to 35% too narrow, by our tests."], "caution": "Some of these results are doubtful; see the notes after them.", "values": {"host_band_gap_eV": 9.31, "stable_charges": [1, 0, -1], "transition_levels": [{"charges": "+1/0", "above_valence_band_eV": 0.96, "below_conduction_band_eV": 8.35}, {"charges": "0/-1", "above_valence_band_eV": 2.38, "below_conduction_band_eV": 6.93}]}, "structure": {"cell": {"a": 4.124, "b": 14.477, "c": 5.819}, "sites": [["Ba", "4a", 0, 0.148, 0], ["Mg", "4a", 0, 0.4141, 0.0366], ["F", "4a", 0, 0.079, 0.5453], ["F", "4a", 0, 0.3039, 0.2337], ["F", "4a", 0, 0.333, 0.772], ["F", "4a", 0, 0.4753, 0.3462]], "relaxed_in": "r²SCAN", "starting_structure": "a measured one from the Crystallography Open Database"}, "ground_state": {"method": "r²SCAN", "program": "our DFT code", "energy_above_hull_meV_per_atom": 4, "magnetic_order": "none"}, "notes_on_the_results": {"notes": ["VASP then ran HSE06 on three of the defect's structures and on the perfect cell, with the atoms held. Those are the states that were stable in r²SCAN or might become so, and the hybrid hasn't tested any other charge. The valence-band top is the perfect cell's highest level, moved by r²SCAN's step from its k-point to the true top, and the gap of 9.3 eV is HSE06's by our DFT code.", "As the Fermi level rises through the gap, the defect's charge goes from +1 to 0, then −1. (+1/0) lies 0.96 eV above the valence-band top and 8.35 eV below the conduction-band bottom. (0/−1) lies 2.38 eV above the valence-band top and 6.93 eV below the conduction-band bottom.", "Counting from the valence-band top, the study from r²SCAN's energies, in the same gap, has (+1/0) at 1.23 eV; (0/−1) at 2.51 eV.", "At a charge of −1, it has 1 Mg at 2.03 Å, 2 F at 2.39 to 2.47 Å and 2 Ba at 2.66 to 2.81 Å, and one F atom has moved 0.7 Å away from it. At a charge of 0, with one unpaired electron and 94% of the atoms' spin on two F, it has 1 F at 1.90 Å and 1 Mg at 2.03 Å, and one F atom has moved 1.0 Å away from it. At a charge of +1, it has 2 F at 1.64 to 1.78 Å.", "At a charge of +1, HSE06 leaves a force of 1.1 eV/Å, net of any in the perfect cell, on an atom, so that state might gain up to some tenths of an eV by relaxing.", "In the study in r²SCAN, the last hole at a charge of +1 is bound hardly more deeply, if at all, than one that traps itself in the perfect crystal, which gains 1.96 eV with its self-interaction avoided. So it may belong or pass to the host, and that charge may not be stable. HSE06 often makes so wide a gap too narrow, by a few tenths of an eV or, in the widest, by over 2 eV, so levels may lie further from one edge or both than is given, and one just inside the true gap may be missed."]}, "run_times": {"this_property": ["Our DFT code, r²SCAN single point (12 atoms, 48 k-points): 9 s on 4 vCPUs (AMD EPYC).", "Our DFT code, HSE06 single point with band energies (12 atoms, 36 k-points, bands at 3 k-points): 46 s on 16 vCPUs (AMD EPYC).", "Our DFT code, r²SCAN single point with band energies (12 atoms, 135 k-points, bands at 4 k-points): 18 s on 4 vCPUs (AMD EPYC).", "Our DFT code, r²SCAN DFPT Γ-point phonons, permittivity and Born charges with their ground state (12 atoms, 48 k-points, further k-points of its own for the field's response): 18 s on 16 vCPUs (AMD EPYC).", "pydefect, finite-size charge corrections, 18 runs: 2 to 3 s each on 4 vCPUs, summing to 42 s.", "Its runs, timed or not, include those on the perfect crystal, and the semilocal search for the defect's structures."]}}